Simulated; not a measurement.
{"formula": "InGaS3", "space_group": "Cmc2_1", "property": "electric field gradients and quadrupole couplings", "method": {"name": "r²SCAN+rVV10", "program": "dft", "known_error": "In our tests on 74 crystals, 83 quadrupole couplings of various elements lay typically 10% from the measured ones, and within 25% four times in five, though small ones can be far off."}, "notes": ["The gradients are for atoms at rest. Vzz is the tensor's principal value of largest size. A coupling is the size of eQVzz/h, for the isotope's tabulated quadrupole moment Q (Stone, IAEA, INDC(NDS)-0833, 2021). A site's number counts its element's sites in the structure's order.", "Spin–orbit coupling is left out, which can move the gradients at and beside In. In our tests it moved some heavy elements' by next to nothing, and Bi's in Bi₂Se₃ by over half.", "The remaining notes are on the crystal's structure and ground state.", "The gap in r²SCAN+rVV10 is typically 20 to 30% too narrow, by our tests."], "caution": "Some of these results are doubtful; see the notes after them.", "structure": {"cell": {"a": 3.763, "b": 19.235, "c": 6.158}, "sites": [["In", "4a", 0, 0.1667, 0], ["Ga", "4a", 0, 0.3855, 0.0555], ["S", "4a", 0, 0.0646, 0.7064], ["S", "4a", 0, 0.2797, 0.2403], ["S", "4a", 0, 0.3969, 0.6948]], "relaxed_in": "r²SCAN+rVV10", "starting_structure": "a calculated one from the Materials Project"}, "values": {"sites": {"In": {"Vzz_1e21_V_per_m2": 2.69, "asymmetry": 0.72, "isotope": "115In", "quadrupole_coupling_size_MHz": 50.2, "highest_NQR_line_MHz": 8.0}, "Ga": {"Vzz_1e21_V_per_m2": 4.42, "asymmetry": 0.55, "Vzz_axis": "at 87° to its shortest bond (to S)", "isotope": "69Ga", "quadrupole_coupling_size_MHz": 18.3, "highest_NQR_line_MHz": 9.58}, "S1": {"Vzz_1e21_V_per_m2": 7.73, "asymmetry": 0.77, "isotope": "33S", "quadrupole_coupling_size_MHz": 13.0, "highest_NQR_line_MHz": 7.09}, "S2": {"Vzz_1e21_V_per_m2": -4.63, "asymmetry": 0.28, "isotope": "33S", "quadrupole_coupling_size_MHz": 7.76, "highest_NQR_line_MHz": 3.93}, "S3": {"Vzz_1e21_V_per_m2": -7.52, "asymmetry": 0.99, "isotope": "33S", "quadrupole_coupling_size_MHz": 12.6, "highest_NQR_line_MHz": 7.27}}}, "ground_state": {"method": "r²SCAN+rVV10", "program": "dft", "energy_above_hull_meV_per_atom": 0, "magnetic_order": "none"}, "notes_on_the_results": {"notes": ["By Löwdin's projections, Ga's p orbital along the axis of Vzz holds 0.52 electrons, and the two across it 0.57 each on average. These counts move charge from anions to cations, so they compare only between sites with like neighbours, and to about 0.03 electron. So small an imbalance says little about the gradient.", "Where the asymmetry is near 1, Vzz's sign and axis say little."]}, "run_times": {"this_property": ["r²SCAN+rVV10 single point with electric field gradients (10 atoms, 200 k-points): 11 s on 4 vCPUs (AMD EPYC).", "r²SCAN+rVV10 single point (10 atoms, 200 k-points): 15 s on 4 vCPUs (AMD EPYC).", "Together these used 1.7 vCPU-minutes."]}}